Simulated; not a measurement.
{"formula": "CH5Br3SZn", "space_group": "P1", "property": "electric field gradients and quadrupole couplings", "method": {"name": "r²SCAN+rVV10", "program": "dft", "known_error": "In our tests on 74 crystals, 83 quadrupole couplings of various elements lay typically 10% from the measured ones, and within 25% four times in five, though small ones can be far off."}, "notes": ["The gradients are for atoms at rest. Vzz is the tensor's principal value of largest size. A coupling is the size of eQVzz/h, for the isotope's tabulated quadrupole moment Q (Stone, IAEA, INDC(NDS)-0833, 2021). A site's number counts its element's sites in the structure's order.", "Our tests had no ²H. Where water or a CH₃, NH₃ or NH₄ group turns, a measured coupling is an average, and can be far smaller.", "The remaining notes are on the crystal's structure and ground state.", "The gap in r²SCAN+rVV10 is typically 20 to 30% too narrow, by our tests."], "caution": "Some of these results are doubtful; see the notes after them.", "structure": {"cell": {"a": 6.892, "b": 7.787, "c": 15.695, "alpha": 88.94, "beta": 69.48, "gamma": 82.38}, "sites": [["Zn", "1a", 0, 0, 0], ["Zn", "1a", 0.1802, 0.7726, 0.4833], ["Zn", "1a", 0.5171, 0.2172, 0.9399], ["Zn", "1a", 0.68, 0.6313, 0.5199], ["C", "1a", 0.2489, 0.2112, 0.625], ["C", "1a", 0.2667, 0.5904, 0.153], ["C", "1a", 0.7855, 0.1925, 0.2776], ["C", "1a", 0.7666, 0.6529, 0.7813], ["H", "1a", 0.1057, 0.1553, 0.6362], ["H", "1a", 0.2269, 0.1627, 0.7816], ["H", "1a", 0.2661, 0.6668, 0.3008], ["H", "1a", 0.3856, 0.113, 0.6048], ["H", "1a", 0.1257, 0.5293, 0.1827], ["H", "1a", 0.2633, 0.3135, 0.5758], ["H", "1a", 0.4285, 0.3326, 0.7106], ["H", "1a", 0.4066, 0.5001, 0.1458], ["H", "1a", 0.4467, 0.8021, 0.1945], ["H", "1a", 0.2693, 0.644, 0.0883], ["H", "1a", 0.6523, 0.1635, 0.2611], ["H", "1a", 0.5366, 0.6299, 0.9315], ["H", "1a", 0.7471, 0.9531, 0.3811], ["H", "1a", 0.6451, 0.7312, 0.7629], ["H", "1a", 0.7916, 0.3316, 0.2762], ["H", "1a", 0.7595, 0.5151, 0.7751], ["H", "1a", 0.9301, 0.1201, 0.2326], ["H", "1a", 0.8373, 0.5817, 0.9203], ["H", "1a", 0.9379, 0.1169, 0.3948], ["H", "1a", 0.9187, 0.6892, 0.7415], ["S", "1a", 0.2221, 0.3124, 0.732], ["S", "1a", 0.2439, 0.7687, 0.2291], ["S", "1a", 0.7369, 0.1306, 0.3942], ["S", "1a", 0.7146, 0.7135, 0.8986], ["Br", "1a", 0.1857, 0.9065, 0.8472], ["Br", "1a", 0.2512, 0.4969, 0.4075], ["Br", "1a", 0.2787, 1.0155, 0.3895], ["Br", "1a", 0.3055, 0.7283, 0.6092], ["Br", "1a", 0.283, 0.0512, 0.0571], ["Br", "1a", 0.2925, 0.4732, 0.9298], ["Br", "1a", 0.7131, 0.1146, 0.7918], ["Br", "1a", 0.7571, 0.6671, 0.3606], ["Br", "1a", 0.7556, 0.3734, 0.5875], ["Br", "1a", 0.7668, 0.2774, 0.0155], ["Br", "1a", 0.8102, 0.8779, 0.5681], ["Br", "1a", 0.8078, 0.803, 0.103]], "relaxed_in": "r²SCAN+rVV10", "starting_structure": "a calculated one from the Alexandria database"}, "values": {"sites": {"Zn1": {"Vzz_1e21_V_per_m2": -4.08, "asymmetry": 0.41, "isotope": "67Zn", "quadrupole_coupling_size_MHz": 12.0, "highest_NQR_line_MHz": 3.5}, "Zn2": {"Vzz_1e21_V_per_m2": 3.17, "asymmetry": 0.72, "isotope": "67Zn", "quadrupole_coupling_size_MHz": 9.34, "highest_NQR_line_MHz": 2.59}, "Zn3": {"Vzz_1e21_V_per_m2": 4.27, "asymmetry": 1.0, "isotope": "67Zn", "quadrupole_coupling_size_MHz": 12.6, "highest_NQR_line_MHz": 3.34}, "Zn4": {"Vzz_1e21_V_per_m2": -4.77, "asymmetry": 0.69, "isotope": "67Zn", "quadrupole_coupling_size_MHz": 14.1, "highest_NQR_line_MHz": 3.92}, "C1": {"Vzz_1e21_V_per_m2": 3.98, "asymmetry": 0.02}, "C2": {"Vzz_1e21_V_per_m2": 3.55, "asymmetry": 0.06}, "C3": {"Vzz_1e21_V_per_m2": 3.78, "asymmetry": 0.02}, "C4": {"Vzz_1e21_V_per_m2": 4.06, "asymmetry": 0.04}, "H1": {"Vzz_1e21_V_per_m2": 2.75, "asymmetry": 0.06, "isotope": "2H", "quadrupole_coupling_size_MHz": 0.19, "highest_NQR_line_MHz": 0.145}, "H2": {"Vzz_1e21_V_per_m2": 1.32, "asymmetry": 0.08, "isotope": "2H", "quadrupole_coupling_size_MHz": 0.091, "highest_NQR_line_MHz": 0.07}, "H3": {"Vzz_1e21_V_per_m2": 1.17, "asymmetry": 0.08, "isotope": "2H", "quadrupole_coupling_size_MHz": 0.081, "highest_NQR_line_MHz": 0.062}, "H4": {"Vzz_1e21_V_per_m2": 2.78, "asymmetry": 0.06, "isotope": "2H", "quadrupole_coupling_size_MHz": 0.192, "highest_NQR_line_MHz": 0.147}, "H5": {"Vzz_1e21_V_per_m2": 2.8, "asymmetry": 0.05, "isotope": "2H", "quadrupole_coupling_size_MHz": 0.193, "highest_NQR_line_MHz": 0.148}, "H6": {"Vzz_1e21_V_per_m2": 2.73, "asymmetry": 0.06, "isotope": "2H", "quadrupole_coupling_size_MHz": 0.189, "highest_NQR_line_MHz": 0.144}, "H7": {"Vzz_1e21_V_per_m2": 1.61, "asymmetry": 0.04, "isotope": "2H", "quadrupole_coupling_size_MHz": 0.111, "highest_NQR_line_MHz": 0.084}, "H8": {"Vzz_1e21_V_per_m2": 2.78, "asymmetry": 0.04, "isotope": "2H", "quadrupole_coupling_size_MHz": 0.192, "highest_NQR_line_MHz": 0.146}, "H9": {"Vzz_1e21_V_per_m2": 1.63, "asymmetry": 0.06, "isotope": "2H", "quadrupole_coupling_size_MHz": 0.112, "highest_NQR_line_MHz": 0.086}, "H10": {"Vzz_1e21_V_per_m2": 2.79, "asymmetry": 0.04, "isotope": "2H", "quadrupole_coupling_size_MHz": 0.193, "highest_NQR_line_MHz": 0.147}, "H11": {"Vzz_1e21_V_per_m2": 2.77, "asymmetry": 0.05, "isotope": "2H", "quadrupole_coupling_size_MHz": 0.191, "highest_NQR_line_MHz": 0.146}, "H12": {"Vzz_1e21_V_per_m2": 1.31, "asymmetry": 0.07, "isotope": "2H", "quadrupole_coupling_size_MHz": 0.091, "highest_NQR_line_MHz": 0.07}, "H13": {"Vzz_1e21_V_per_m2": 1.34, "asymmetry": 0.08, "isotope": "2H", "quadrupole_coupling_size_MHz": 0.093, "highest_NQR_line_MHz": 0.072}, "H14": {"Vzz_1e21_V_per_m2": 2.74, "asymmetry": 0.06, "isotope": "2H", "quadrupole_coupling_size_MHz": 0.189, "highest_NQR_line_MHz": 0.145}, "H15": {"Vzz_1e21_V_per_m2": 2.73, "asymmetry": 0.05, "isotope": "2H", "quadrupole_coupling_size_MHz": 0.189, "highest_NQR_line_MHz": 0.144}, "H16": {"Vzz_1e21_V_per_m2": 2.73, "asymmetry": 0.04, "isotope": "2H", "quadrupole_coupling_size_MHz": 0.189, "highest_NQR_line_MHz": 0.143}, "H17": {"Vzz_1e21_V_per_m2": 2.78, "asymmetry": 0.05, "isotope": "2H", "quadrupole_coupling_size_MHz": 0.192, "highest_NQR_line_MHz": 0.147}, "H18": {"Vzz_1e21_V_per_m2": 1.84, "asymmetry": 0.07, "isotope": "2H", "quadrupole_coupling_size_MHz": 0.127, "highest_NQR_line_MHz": 0.097}, "H19": {"Vzz_1e21_V_per_m2": 1.5, "asymmetry": 0.09, "isotope": "2H", "quadrupole_coupling_size_MHz": 0.104, "highest_NQR_line_MHz": 0.08}, "H20": {"Vzz_1e21_V_per_m2": 2.76, "asymmetry": 0.05, "isotope": "2H", "quadrupole_coupling_size_MHz": 0.19, "highest_NQR_line_MHz": 0.145}, "S1": {"Vzz_1e21_V_per_m2": -14.8, "asymmetry": 0.28, "isotope": "33S", "quadrupole_coupling_size_MHz": 24.8, "highest_NQR_line_MHz": 12.6}, "S2": {"Vzz_1e21_V_per_m2": -14.4, "asymmetry": 0.44, "isotope": "33S", "quadrupole_coupling_size_MHz": 24.2, "highest_NQR_line_MHz": 12.5}, "S3": {"Vzz_1e21_V_per_m2": -14.8, "asymmetry": 0.35, "isotope": "33S", "quadrupole_coupling_size_MHz": 24.8, "highest_NQR_line_MHz": 12.7}, "S4": {"Vzz_1e21_V_per_m2": -14.8, "asymmetry": 0.3, "isotope": "33S", "quadrupole_coupling_size_MHz": 24.8, "highest_NQR_line_MHz": 12.6}, "Br1": {"Vzz_1e21_V_per_m2": 23.9, "asymmetry": 0.55, "Vzz_axis": "towards a neighbouring Zn", "isotope": "79Br", "quadrupole_coupling_size_MHz": 179, "highest_NQR_line_MHz": 93.8}, "Br2": {"Vzz_1e21_V_per_m2": 23.7, "asymmetry": 0.79, "Vzz_axis": "at 74° to the line to its nearest atom, an H", "isotope": "79Br", "quadrupole_coupling_size_MHz": 177, "highest_NQR_line_MHz": 97.3}, "Br3": {"Vzz_1e21_V_per_m2": 21.5, "asymmetry": 0.38, "Vzz_axis": "towards a neighbouring Zn", "isotope": "79Br", "quadrupole_coupling_size_MHz": 161, "highest_NQR_line_MHz": 82.2}, "Br4": {"Vzz_1e21_V_per_m2": -20.5, "asymmetry": 0.31, "Vzz_axis": "at 86° to its shortest bond (to Zn)", "isotope": "79Br", "quadrupole_coupling_size_MHz": 153, "highest_NQR_line_MHz": 77.7}, "Br5": {"Vzz_1e21_V_per_m2": -20.3, "asymmetry": 0.79, "Vzz_axis": "at 88° to its shortest bond (to Zn)", "isotope": "79Br", "quadrupole_coupling_size_MHz": 151, "highest_NQR_line_MHz": 83.3}, "Br6": {"Vzz_1e21_V_per_m2": 19.2, "asymmetry": 0.93, "Vzz_axis": "towards a neighbouring Zn", "isotope": "79Br", "quadrupole_coupling_size_MHz": 143, "highest_NQR_line_MHz": 81.2}, "Br7": {"Vzz_1e21_V_per_m2": 27.6, "asymmetry": 0.17, "Vzz_axis": "towards a neighbouring Zn", "isotope": "79Br", "quadrupole_coupling_size_MHz": 206, "highest_NQR_line_MHz": 104}, "Br8": {"Vzz_1e21_V_per_m2": 22.7, "asymmetry": 0.65, "Vzz_axis": "towards a neighbouring Zn", "isotope": "79Br", "quadrupole_coupling_size_MHz": 170, "highest_NQR_line_MHz": 90.7}, "Br9": {"Vzz_1e21_V_per_m2": 25.9, "asymmetry": 0.13, "Vzz_axis": "towards a neighbouring Zn", "isotope": "79Br", "quadrupole_coupling_size_MHz": 193, "highest_NQR_line_MHz": 97.0}, "Br10": {"Vzz_1e21_V_per_m2": -21.1, "asymmetry": 0.75, "Vzz_axis": "at 89° to its shortest bond (to Zn)", "isotope": "79Br", "quadrupole_coupling_size_MHz": 158, "highest_NQR_line_MHz": 86.0}, "Br11": {"Vzz_1e21_V_per_m2": -19.8, "asymmetry": 0.15, "Vzz_axis": "at 88° to its shortest bond (to Zn)", "isotope": "79Br", "quadrupole_coupling_size_MHz": 148, "highest_NQR_line_MHz": 74.2}, "Br12": {"Vzz_1e21_V_per_m2": 26.8, "asymmetry": 0.08, "Vzz_axis": "towards a neighbouring Zn", "isotope": "79Br", "quadrupole_coupling_size_MHz": 200, "highest_NQR_line_MHz": 100}}}, "ground_state": {"method": "r²SCAN+rVV10", "program": "dft", "energy_above_hull_meV_per_atom": 4, "magnetic_order": "none"}, "notes_on_the_results": {"notes": ["By Löwdin's projections, Br12's p orbital along the axis of Vzz holds 1.76 electrons, and the two across it 1.95 each on average; Br7's p orbital along the axis of Vzz holds 1.75 electrons, and the two across it 1.96 each on average; Br9's p orbital along the axis of Vzz holds 1.75 electrons, and the two across it 1.94 each on average. These counts move charge from anions to cations, so they compare only between sites with like neighbours, and to about 0.03 electron. In our tests such counts followed large changes of a gradient, but not always those of about 10%.", "Where the asymmetry is near 1, Vzz's sign and axis say little.", "The remaining notes are on the crystal's structure and ground state.", "The crystal's relaxation moved far from the starting structure."]}, "run_times": {"this_property": ["r²SCAN+rVV10 single point with electric field gradients (44 atoms, 60 k-points): 31 s on 16 vCPUs (AMD EPYC).", "r²SCAN+rVV10 single point (44 atoms, 60 k-points): 1.9 min on 16 vCPUs (Intel Xeon).", "Together these used 38 vCPU-minutes."]}}